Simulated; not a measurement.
{"formula": "LiAcOS", "space_group": "P4/nmm", "property": "band gap", "method": {"name": "HSE06, without phonons or spin–orbit coupling, but for the values that name the coupling", "program": "dft", "known_error": "In our tests on crystals other than halides to which it gave 4 to 6 eV, HSE06 missed 14 measured band gaps by 0.4 eV on average, nearly always too narrow, and 28 edges of absorption by as much, either way."}, "notes": ["The change that spin–orbit coupling makes to the gap is from HSE06 made self-consistent with it."], "values": {"band_gap_eV": 4.19, "gap_type": "direct", "valence_top_at": "Γ", "conduction_bottom_at": "Γ", "least_direct_gap_eV": 4.19, "band_gap_with_spin_orbit_eV": 4.09, "least_direct_gap_with_spin_orbit_eV": 4.09}, "structure": {"origin_choice": 2, "cell": {"a": 4.128, "c": 8.915}, "sites": [["Li", "2a", 0.75, 0.25, 0], ["Ac", "2c", 0.25, 0.25, 0.352], ["O", "2b", 0.75, 0.25, 0.5], ["S", "2c", 0.25, 0.25, 0.8467]], "relaxed_in": "r²SCAN", "starting_structure": "a calculated one from the Alexandria database"}, "ground_state": {"method": "r²SCAN", "program": "dft", "energy_above_hull_meV_per_atom": 0, "band_gap_eV": 3.72, "band_gap_with_spin_orbit_eV": 3.63, "magnetic_order": "none"}, "run_times": {"this_property": ["HSE06 single point with band energies (8 atoms, 75 k-points, bands at 1 k-point): 12 s on 16 vCPUs (AMD EPYC).", "HSE06 single point (8 atoms, 32 k-points): 10 s on 16 vCPUs (AMD EPYC).", "HSE06+SOC single point (8 atoms, 32 k-points): 20 min on 16 vCPUs (AMD EPYC).", "Together these used 5.5 vCPU-hours."]}}